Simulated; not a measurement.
{"formula": "MgZrIn2", "space_group": "I4/mmm", "property": "plasma frequency and Fermi velocity", "method": {"name": "r²SCAN", "program": "The DFT code and BoltzTraP2 26.3.1", "known_error": "In our tests on 28 metals, its plasma frequencies missed the measured ones by 13% in the median and were mostly too high, most of all in the magnets Fe and FeSn, at 1.7 and 2.6 times the measured."}, "notes": ["BoltzTraP2 interpolated the bands from 302 irreducible k-points. The sums over the Fermi surface are at 300 K, without spin–orbit coupling. The plasma frequency is Drude's, unscreened. All electrons are taken to have one mean free path λ, which isn't calculated. Correlations that make electrons heavier are left out."], "values": {"plasma_frequency_eV": 4.01, "rms_fermi_velocity_1e5_m_per_s": 5.35, "resistivity_times_mean_free_path_1e-16_ohm_m2": 17.1, "lowest_plasma_frequency_eV": 2.66, "highest_plasma_frequency_eV": 4.53, "resistivity_times_mean_free_path_along_best_axis_1e-16_ohm_m2": 13.6, "resistivity_times_mean_free_path_along_worst_axis_1e-16_ohm_m2": 34.7}, "structure": {"cell": {"a": 4.276, "c": 19.291}, "sites": [["Mg", "4c", 0, 0.5, 0], ["Zr", "4e", 0, 0, 0.1236], ["In", "4d", 0, 0.5, 0.25], ["In", "4e", 0, 0, 0.3877]], "relaxed_in": "r²SCAN", "starting_structure": "a calculated one, made by putting other elements into a structure from the Materials Project or the Crystallography Open Database and relaxing it with the learned potential PET-OMat"}, "ground_state": {"method": "r²SCAN", "program": "dft", "energy_above_hull_meV_per_atom": 97, "magnetic_order": "none"}, "notes_on_the_results": {"notes": ["The plasma frequency is 4.53 eV in the ab plane and 2.66 along c, with a root mean square of 4.01. On their own k-mesh, these sums have 0.47 states per eV and atom at the Fermi level.", "The resistivity times λ is 13.6 × 10⁻¹⁶ Ω m² in the ab plane and 34.7 along c, with a harmonic mean of 17.1.", "The remaining notes are on the crystal's structure and ground state.", "The crystal lies 97 meV per atom above another structure of this formula, one from Alexandria in space group P4/mmm."]}, "run_times": {"this_property": ["r²SCAN single point with band energies, 2 runs (8 atoms, 243 k-points): 11 s (bands at 60 k-points) and 12 s (bands at 108 k-points) on 4 vCPUs (AMD EPYC).", "r²SCAN single point with band energies, 3 runs (8 atoms, 243 k-points): from 8 s (bands at 302 k-points) to 10 s (bands at 320 k-points) on 16 vCPUs (AMD EPYC), summing to 28 s.", "BoltzTraP2, band interpolation and Boltzmann transport, 3 runs (8 atoms, 5 bands): from 4 s (60 irreducible k-points) to 4 s (302 irreducible k-points) on 4 vCPUs (Intel Xeon), summing to 12 s.", "Together these used 9.8 vCPU-minutes."]}}